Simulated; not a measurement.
{"formula": "RbNaCuF6", "space_group": "Ima2", "property": "orbital make-up of the electronic states", "method": {"name": "r²SCAN, with Löwdin's projections of the states", "program": "our DFT code", "known_error": "In our tests on 61 crystals, our DFT code and VASP agreed within 0.05 eV on a centre and 1 point on a share nine times in ten, but another choice of orbitals often changes a share by 10 to 60% of itself, and typically moves a centre by 0.1 eV, or by 0.3 for an early metal's d and 0.7 for a metal's p."}, "notes": ["Our DFT code projects the states on free atoms' orbitals, made orthogonal by Löwdin's method, and our own script averages over energy, so counts and shares are approximate.", "A shell's centre is the mean energy of the middle 80% of its filled states, over all its element's atoms, and its marks are the means around their 10% and 90% points. Its count includes its share of the bonds, so a formally empty shell has one too.", "What a shell has below the lowest energy that is counted, as in the 2s bands of N, O and F, is left out, so its count can be short.", "Energies are from the Fermi level, and states are counted down to −12 eV, or −17 for Rb 4p. A shell may have gaps between its marks, so its centre is a mean and needn't be a level. Weight in a distant band can pull a mark far out, and the centre too.", "Densities of states are of both spins, and are converged to about 5%, except beside narrow peaks and in dips. Those at the Fermi level are averaged over about 0.1 eV, so beside a steep edge they take in its tail.", "The empty d shell of Rb isn't projected on, though those of Ca, Sr and Ba are. So the other atoms' figures take in part of that weight, and can read up to about a fifth higher than they would beside one of those three.", "The rest of the states lies in shells that aren't named, such as most elements' outer s, or in no orbital, as between the atoms. Most metals' empty p shells aren't projected on, so their neighbours' counts and shares take in part of that weight.", "These states are calculated without spin–orbit coupling, which would split Rb 4p.", "The remaining notes are on the crystal's structure and ground state.", "Without a U, r²SCAN can turn an insulating oxide or halide with moments into a metal.", "r²SCAN can give a metal moments that are too large, or that the real one lacks, and can choose the wrong order."], "structure": {"cell": {"a": 7.437, "b": 9.739, "c": 7.356}, "sites": [["Rb", "4b", 0.25, 0.1049, 0], ["Na", "4a", 0, 0, 0.4929], ["Cu", "4b", 0.25, 0.7491, 0.2443], ["F", "4b", 0.25, 0.1178, 0.4778], ["F", "4b", 0.25, 0.7005, 0.9941], ["F", "8c", 0.0802, 0.6202, 0.2774], ["F", "8c", 0.0799, 0.6226, 0.711]], "relaxed_in": "r²SCAN", "starting_structure": "a calculated one from the Alexandria database"}, "values": {"filled_shells": {"Rb 4p": {"electrons_per_atom": 6.0, "centre_eV": -7.02, "lower_mark_eV": -7.2, "upper_mark_eV": -6.6}, "Cu 3d": {"electrons_per_atom": 8.6, "centre_eV": -4.47, "lower_mark_eV": -6.1, "upper_mark_eV": -1.6}, "F 2p": {"electrons_per_atom": 5.6, "centre_eV": -2.24, "lower_mark_eV": -5.1, "upper_mark_eV": -0.7}}, "states_at_the_fermi_level_per_eV_per_atom": null, "mean_states_per_eV_per_atom_in_ranges_from_the_fermi_level": {"−1.5 to 0 eV": 0.81, "−0.3 to 0 eV": 0.37, "0 to 0.3 eV": 0.31, "0 to 1.5 eV": 0.22}, "shares_at_the_fermi_level_percent": {"F 2p": 90, "Cu 3d": 8, "the rest": 2}, "states_at_the_fermi_level_per_eV_per_atom_of_its_element": null}, "ground_state": {"method": "r²SCAN", "program": "our DFT code", "energy_above_hull_meV_per_atom": 56, "magnetic_order": "antiferromagnetic"}, "notes_on_the_results": {"notes": ["No value is given for the states at the Fermi level, since the states vary too steeply with energy there for an average to describe them.", "Within 1.5 eV of the Fermi level the density of states, per eV and atom and averaged over about 0.1 eV, is highest (1.70) at the lower end of that range. Within 1.5 eV of the Fermi level it is lowest (0.006) at the upper end of that range.", "The remaining notes are on the crystal's structure and ground state.", "The crystal's relaxation began in space group Imma with 18 atoms in the primitive cell, and didn't keep that symmetry."]}, "run_times": {"this_property": ["Our DFT code, r²SCAN single point with density of states (36 atoms, 100 k-points, 567-point k-mesh for the density of states, spin-polarised): 5.3 min on 16 vCPUs (Intel Xeon)."]}}